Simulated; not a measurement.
{"formula": "BiCo2BP2O10", "space_group": "P2_1/m", "property": "band gap and magnetic moments under pressure", "method": {"name": "r²SCAN+U (U = 2.3 eV on Co), from cells of slightly less and more volume with the shape and atoms relaxed, at 0 K", "program": "dft", "known_error": "In our tests of r²SCAN on nine mostly stiff crystals without moments, the gap's dE/d ln V was on average 1.0 eV from the measured one and its dE/dP 7 meV per GPa, though a soft crystal's error per GPa can be many times that, and those tests say nothing of a magnet's slopes."}, "notes": ["The slopes leave out spin–orbit coupling, which can change them.", "The remaining notes are on the crystal's structure and ground state.", "In our tests on oxides, the gap in r²SCAN with a U missed measured ones by 0.5 eV on average, and was about as often too wide as too narrow.", "With spin–orbit coupling a gap in r²SCAN+U is usually too narrow, so it needn't be nearer the real one than the gap without.", "r²SCAN+U can choose the wrong magnetic order, or give one to a crystal that really has none."], "caution": "Some of these results are doubtful; see the notes after them.", "values": {"gap_slope_with_pressure_meV_per_GPa": -0.5, "gap_slope_with_log_volume_eV": 0.06, "least_direct_gap_slope_with_log_volume_eV": 0.06, "log_moment_slope_with_log_volume": 0.01, "hydrostatic_bulk_modulus_GPa": 116}, "structure": {"cell": {"a": 5.064, "b": 11.292, "c": 6.441, "beta": 108.2}, "sites": [["Bi", "2e", 0.2478, 0.25, 0.0612], ["Co", "4f", 0.1453, 0.605, 0.6603], ["B", "2e", 0.4327, 0.25, 0.5145], ["P", "4f", 0.299, 0.5638, 0.214], ["O", "2e", 0.1438, 0.25, 0.3596], ["O", "2e", 0.6216, 0.25, 0.3859], ["O", "4f", 0.0959, 0.5465, 0.346], ["O", "4f", 0.145, 0.6245, 0.9954], ["O", "4f", 0.4323, 0.0524, 0.1788], ["O", "4f", 0.4569, 0.1441, 0.6554]], "relaxed_in": "r²SCAN+U (U = 2.3 eV on Co)", "starting_structure": "a measured one from the Crystallography Open Database"}, "ground_state": {"method": "r²SCAN+U", "program": "dft", "energy_above_hull_meV_per_atom": 0, "band_gap_eV": 3.84, "band_gap_with_spin_orbit_eV": 3.63, "magnetic_order": "antiferromagnetic"}, "notes_on_the_results": {"notes": ["With 2% less and more volume (steps of 0.02 in ln V), and the shape and atoms relaxed, in the same magnetic order, the pressure changes by +2.44 and −2.20 GPa, which is a bulk modulus of 116 GPa. Each 1% of volume changes a by 0.38%, b by 0.27% and c by 0.37%, and the angles too.", "The r²SCAN+U gap changes by −4 meV when squeezed and by −1 meV when stretched, so dE/d ln V is 0.06 eV and dE/dP is −0.5 meV per GPa. The two sides differ, so that slope is rough.", "The least direct gap changes by −4 meV when squeezed and by −2 meV when stretched, so its dE/d ln V is 0.06 eV and its dE/dP is −0.5 meV per GPa. The two sides differ, so that slope is rough.", "The integral of the spin density's size, which is 0.38 μB per atom, changes by −0.02% when squeezed and by +0.01% when stretched, so d ln m/d ln V is 0.01.", "A slope of under 1 eV in the volume is within the method's error, so even its sign is unsure.", "The remaining notes are on the crystal's structure and ground state.", "The ground state's band edges weren't searched for again with spin–orbit coupling, so its gap with that may be too wide."]}, "run_times": {"this_property": ["r²SCAN+U relaxation in a fixed cell, 7 runs (64 atoms, 60 k-points, spin-polarised): from 2.1 min (2 steps) to 5.2 min (7 steps) on 16 vCPUs (AMD EPYC), summing to 24 min.", "r²SCAN+U single point with band energies, 3 runs (64 atoms, 60 k-points, spin-polarised): from 1.9 min (bands at 41 k-points) to 2.4 min (bands at 57 k-points) on 16 vCPUs (AMD EPYC), summing to 6.2 min.", "Together these used 8.1 vCPU-hours."]}}